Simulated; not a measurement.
{"material": "amorphous Al₀.₇Sr₀.₃O₁.₃₅ on 4H-SiC", "family": "amorphous insulators on GaN and silicon carbide", "design": {"channel": "4H-SiC", "host": "Al", "guest": "Sr", "share": 0.3, "nitrogen": 0}, "what": "one periodic stack of amorphous Al₀.₇Sr₀.₃O₁.₃₅ and 4H-SiC(0001), with two interfaces", "formula": "Al32Sr14C120H24O74Si120", "method": "Quenched from the melt with the learned potential PET-MAD, and partly relaxed in r²SCAN with the channel's inner planes held. The barriers use this stack's line-up, HSE06 edges for the channel, and dielectric-dependent PBE0 edges for the vibrating glass. The channel is two mirrored halves, whose backs are capped with hydrogen and face each other across a gap.", "check_against_measurements": {"summary": "Barriers for holes were compared with 18 photoemission values from three groups, mostly of simple oxides on GaN. A change of insulator within one group's values was 0.63 eV off, against 1.03 eV for predicting no change, but among the metal oxides alone it was hardly better than predicting no change. Barriers for electrons failed the same check (1.6 eV off, no better than no change), and oxynitrides, the interface's own dipole and the other properties are unchecked.", "properties": {"barrier for holes": {"bar": "missed, with an error in a change of 0.63 eV, where 0.5 was allowed and predicting no change gives 1.03", "least_change_taken_as_resolved": "0.65 eV"}}, "failed": {"barrier for electrons": "an error in a change of 1.63 eV, against a bar of 0.50 and 1.60 for predicting no change"}}, "known_limit": "Against 12 measured cases on GaN and SiC, ten of this method's conduction edges were within about 0.8 eV, as often high as low. MgO's was about 3 eV too low, and that of an oxide of Al and Ti 1.5 eV too high. So a change in the barrier for electrons between insulators was no better than predicting none.", "caveats": ["By our own rule, a cell is partly crystallised if its cations' strongest Bragg peak is over half a perfect crystal's. Glassy ones have 0.15 to 0.4 of it, and some lie between.", "The hybrid's gaps of these glasses can miss those of real films by about 2 eV either way. Silica's is 9.9 eV against a measured 8.9 (Afanas'ev and Stesmans, 2000), and MgO's barriers on GaN are 2.3 eV for holes and 0.1 for electrons, against a measured 1.2 and 2.8 (Supardan and colleagues, 2019)."], "against_photoemission": "This very pair wasn't compared. In the check's Al₂O₃ on 4H-SiC, the insulator's conduction edge over the channel's valence edge is 0.82 eV below one group's measured value, and the barrier for holes is 0.71 eV above one group's measured value. This design may miss by another amount.", "quench_ps": 13.8, "partly_crystallised": false, "strongest_bragg_peak_of_the_cations": 0.194, "barriers_ev": {"electrons": 1.287, "holes": 2.183}, "r2scan_gap_at_one_k_point_ev": 1.793, "largest_force_left_ev_angstrom": 0.295, "structure_from_learned_potential": {"lattice_angstrom": [[9.228, 5.328, 0.0], [-9.228, 5.328, 0.0], [0.0, 0.0, 47.081]], "sites_fractional": [["Si", 0.002, 0.5054, 0.5826], ["Si", 0.1674, 0.837, 0.5831], ["Si", 0.0031, 0.0021, 0.5823], ["Si", 0.1671, 0.3365, 0.5831], ["Si", 0.3346, 0.6725, 0.5824], ["Si", 0.3346, 0.1707, 0.5834], ["Si", 0.5008, 0.5102, 0.5827], ["Si", 0.6708, 0.8401, 0.5802], ["Si", 0.5008, 0.0033, 0.5805], ["Si", 0.6689, 0.3408, 0.5806], ["Si", 0.8351, 0.6759, 0.5815], ["Si", 0.8355, 0.1721, 0.5812], ["C", 0.1685, 0.6718, 0.5693], ["C", 0.3334, 0.0036, 0.5693], ["C", 0.1677, 0.1695, 0.5693], ["C", 0.3324, 0.5037, 0.5693], ["C", 0.5015, 0.8371, 0.5679], ["C", 0.4999, 0.3398, 0.5699], ["C", 0.6676, 0.671, 0.5679], ["C", 0.8389, 0.0059, 0.5689], ["C", 0.6684, 0.172, 0.5677], ["C", 0.8357, 0.5072, 0.5689], ["C", 0.0029, 0.8383, 0.5684], ["C", 0.0022, 0.3382, 0.5691], ["Si", 0.1671, 0.6676, 0.5289], ["Si", 0.3328, 0.0005, 0.5288], ["Si", 0.1666, 0.1668, 0.5289], ["Si", 0.3329, 0.5004, 0.5289], ["Si", 0.4998, 0.8335, 0.5282], ["Si", 0.4994, 0.3344, 0.529], ["Si", 0.6665, 0.6668, 0.5282], ["Si", 0.8348, 0.0011, 0.5284], ["Si", 0.667, 0.1675, 0.5281], ["Si", 0.8339, 0.5013, 0.5286], ["Si", 0.0007, 0.8344, 0.5285], ["Si", 0.0006, 0.3343, 0.5288], ["C", 0.1667, 0.5, 0.5153], ["C", 0.3333, 0.8333, 0.5153], ["C", 0.1667, 1.0, 0.5153], ["C", 0.3333, 0.3333, 0.5153], ["C", 0.5, 0.6667, 0.5153], ["C", 0.5, 0.1667, 0.5153], ["C", 0.6667, 0.5, 0.5153], ["C", 0.8333, 0.8333, 0.5153], ["C", 0.6667, 1.0, 0.5153], ["C", 0.8333, 0.3333, 0.5153], ["C", 0.0, 0.6667, 0.5153], ["C", 0.0, 0.1667, 0.5153], ["Si", 0.1667, 0.5, 0.4751], ["Si", 0.3333, 0.8333, 0.4751], ["Si", 0.1667, 1.0, 0.4751], ["Si", 0.3333, 0.3333, 0.4751], ["Si", 0.5, 0.6667, 0.4751], ["Si", 0.5, 0.1667, 0.4751], ["Si", 0.6667, 0.5, 0.4751], ["Si", 0.8333, 0.8333, 0.4751], ["Si", 0.6667, 1.0, 0.4751], ["Si", 0.8333, 0.3333, 0.4751], ["Si", 0.0, 0.6667, 0.4751], ["Si", 0.0, 0.1667, 0.4751], ["C", 0.1667, 0.6667, 0.4617], ["C", 0.3333, 0.0, 0.4617], ["C", 0.1667, 0.1667, 0.4617], ["C", 0.3333, 0.5, 0.4617], ["C", 0.5, 0.8333, 0.4617], ["C", 0.5, 0.3333, 0.4617], ["C", 0.6667, 0.6667, 0.4617], ["C", 0.8333, 0.0, 0.4617], ["C", 0.6667, 0.1667, 0.4617], ["C", 0.8333, 0.5, 0.4617], ["C", 0.0, 0.8333, 0.4617], ["C", 0.0, 0.3333, 0.4617], ["Si", 0.1667, 0.6667, 0.4216], ["Si", 0.3333, 0.0, 0.4216], ["Si", 0.1667, 0.1667, 0.4216], ["Si", 0.3333, 0.5, 0.4216], ["Si", 0.5, 0.8333, 0.4216], ["Si", 0.5, 0.3333, 0.4216], ["Si", 0.6667, 0.6667, 0.4216], ["Si", 0.8333, 0.0, 0.4216], ["Si", 0.6667, 0.1667, 0.4216], ["Si", 0.8333, 0.5, 0.4216], ["Si", 0.0, 0.8333, 0.4216], ["Si", 0.0, 0.3333, 0.4216], ["C", 1.0, 0.5, 0.4084], ["C", 0.1667, 0.8333, 0.4084], ["C", 0.0, 0.0, 0.4084], ["C", 0.1667, 0.3333, 0.4084], ["C", 0.3333, 0.6667, 0.4084], ["C", 0.3333, 0.1667, 0.4084], ["C", 0.5, 0.5, 0.4084], ["C", 0.6667, 0.8333, 0.4084], ["C", 0.5, 1.0, 0.4084], ["C", 0.6667, 0.3333, 0.4084], ["C", 0.8333, 0.6667, 0.4084], ["C", 0.8333, 0.1667, 0.4084], ["Si", 1.0, 0.5, 0.3681], ["Si", 0.1667, 0.8333, 0.3681], ["Si", 0.0, 0.0, 0.3681], ["Si", 0.1667, 0.3333, 0.3681], ["Si", 0.3333, 0.6667, 0.3681], ["Si", 0.3333, 0.1667, 0.3681], ["Si", 0.5, 0.5, 0.3681], ["Si", 0.6667, 0.8333, 0.3681], ["Si", 0.5, 1.0, 0.3681], ["Si", 0.6667, 0.3333, 0.3681], ["Si", 0.8333, 0.6667, 0.3681], ["Si", 0.8333, 0.1667, 0.3681], ["C", 0.1667, 0.6667, 0.3547], ["C", 0.3333, 0.0, 0.3547], ["C", 0.1667, 0.1667, 0.3547], ["C", 0.3333, 0.5, 0.3547], ["C", 0.5, 0.8333, 0.3547], ["C", 0.5, 0.3333, 0.3547], ["C", 0.6667, 0.6667, 0.3547], ["C", 0.8333, 0.0, 0.3547], ["C", 0.6667, 0.1667, 0.3547], ["C", 0.8333, 0.5, 0.3547], ["C", 0.0, 0.8333, 0.3547], ["C", 0.0, 0.3333, 0.3547], ["H", 0.1667, 0.6667, 0.332], ["H", 0.3333, 0.0, 0.332], ["H", 0.1667, 0.1667, 0.332], ["H", 0.3333, 0.5, 0.332], ["H", 0.5, 0.8333, 0.332], ["H", 0.5, 0.3333, 0.332], ["H", 0.6667, 0.6667, 0.332], ["H", 0.8333, 0.0, 0.332], ["H", 0.6667, 0.1667, 0.332], ["H", 0.8333, 0.5, 0.332], ["H", 0.0, 0.8333, 0.332], ["H", 0.0, 0.3333, 0.332], ["Si", 0.0033, 0.5076, 0.9989], ["Si", 0.1627, 0.8375, 0.0019], ["Si", 0.9961, 0.996, 0.9985], ["Si", 0.1647, 0.3353, 0.998], ["Si", 0.3305, 0.6695, 0.9996], ["Si", 0.333, 0.1653, 0.008], ["Si", 0.4989, 0.5011, 0.9989], ["Si", 0.667, 0.8277, 0.0008], ["Si", 0.4992, 0.9988, 0.9987], ["Si", 0.6726, 0.3358, 0.9984], ["Si", 0.8308, 0.6643, 0.0023], ["Si", 0.8304, 0.1638, 0.9994], ["C", 0.1658, 0.6704, 0.014], ["C", 0.3355, 0.0, 0.0147], ["C", 0.1641, 0.1647, 0.0123], ["C", 0.3325, 0.5006, 0.0124], ["C", 0.5015, 0.8339, 0.0126], ["C", 0.5017, 0.3341, 0.0121], ["C", 0.663, 0.6624, 0.0146], ["C", 0.8331, 0.9988, 0.0135], ["C", 0.6647, 0.1662, 0.0123], ["C", 0.8347, 0.4993, 0.0139], ["C", 0.9958, 0.8339, 0.0143], ["C", 0.9978, 0.335, 0.0119], ["Si", 0.1659, 0.6665, 0.0536], ["Si", 0.3342, 0.9994, 0.0547], ["Si", 0.1651, 0.1661, 0.0537], ["Si", 0.3332, 0.5007, 0.0528], ["Si", 0.5006, 0.8336, 0.0531], ["Si", 0.5014, 0.3345, 0.0538], ["Si", 0.6655, 0.6661, 0.054], ["Si", 0.8332, 0.9996, 0.0534], ["Si", 0.6667, 0.1666, 0.0529], ["Si", 0.8342, 0.4994, 0.0536], ["Si", 0.9987, 0.8334, 0.0539], ["Si", 0.9996, 0.3342, 0.0526], ["C", 0.1667, 0.5, 0.0667], ["C", 0.3333, 0.8333, 0.0667], ["C", 0.1667, 1.0, 0.0667], ["C", 0.3333, 0.3333, 0.0667], ["C", 0.5, 0.6667, 0.0667], ["C", 0.5, 0.1667, 0.0667], ["C", 0.6667, 0.5, 0.0667], ["C", 0.8333, 0.8333, 0.0667], ["C", 0.6667, 1.0, 0.0667], ["C", 0.8333, 0.3333, 0.0667], ["C", 0.0, 0.6667, 0.0667], ["C", 0.0, 0.1667, 0.0667], ["Si", 0.1667, 0.5, 0.107], ["Si", 0.3333, 0.8333, 0.107], ["Si", 0.1667, 1.0, 0.107], ["Si", 0.3333, 0.3333, 0.107], ["Si", 0.5, 0.6667, 0.107], ["Si", 0.5, 0.1667, 0.107], ["Si", 0.6667, 0.5, 0.107], ["Si", 0.8333, 0.8333, 0.107], ["Si", 0.6667, 1.0, 0.107], ["Si", 0.8333, 0.3333, 0.107], ["Si", 0.0, 0.6667, 0.107], ["Si", 0.0, 0.1667, 0.107], ["C", 0.1667, 0.6667, 0.1204], ["C", 0.3333, 0.0, 0.1204], ["C", 0.1667, 0.1667, 0.1204], ["C", 0.3333, 0.5, 0.1204], ["C", 0.5, 0.8333, 0.1204], ["C", 0.5, 0.3333, 0.1204], ["C", 0.6667, 0.6667, 0.1204], ["C", 0.8333, 0.0, 0.1204], ["C", 0.6667, 0.1667, 0.1204], ["C", 0.8333, 0.5, 0.1204], ["C", 0.0, 0.8333, 0.1204], ["C", 0.0, 0.3333, 0.1204], ["Si", 0.1667, 0.6667, 0.1604], ["Si", 0.3333, 0.0, 0.1604], ["Si", 0.1667, 0.1667, 0.1604], ["Si", 0.3333, 0.5, 0.1604], ["Si", 0.5, 0.8333, 0.1604], ["Si", 0.5, 0.3333, 0.1604], ["Si", 0.6667, 0.6667, 0.1604], ["Si", 0.8333, 0.0, 0.1604], ["Si", 0.6667, 0.1667, 0.1604], ["Si", 0.8333, 0.5, 0.1604], ["Si", 0.0, 0.8333, 0.1604], ["Si", 0.0, 0.3333, 0.1604], ["C", 1.0, 0.5, 0.1737], ["C", 0.1667, 0.8333, 0.1737], ["C", 0.0, 0.0, 0.1737], ["C", 0.1667, 0.3333, 0.1737], ["C", 0.3333, 0.6667, 0.1737], ["C", 0.3333, 0.1667, 0.1737], ["C", 0.5, 0.5, 0.1737], ["C", 0.6667, 0.8333, 0.1737], ["C", 0.5, 1.0, 0.1737], ["C", 0.6667, 0.3333, 0.1737], ["C", 0.8333, 0.6667, 0.1737], ["C", 0.8333, 0.1667, 0.1737], ["Si", 1.0, 0.5, 0.2139], ["Si", 0.1667, 0.8333, 0.2139], ["Si", 0.0, 0.0, 0.2139], ["Si", 0.1667, 0.3333, 0.2139], ["Si", 0.3333, 0.6667, 0.2139], ["Si", 0.3333, 0.1667, 0.2139], ["Si", 0.5, 0.5, 0.2139], ["Si", 0.6667, 0.8333, 0.2139], ["Si", 0.5, 1.0, 0.2139], ["Si", 0.6667, 0.3333, 0.2139], ["Si", 0.8333, 0.6667, 0.2139], ["Si", 0.8333, 0.1667, 0.2139], ["C", 0.1667, 0.6667, 0.2273], ["C", 0.3333, 0.0, 0.2273], ["C", 0.1667, 0.1667, 0.2273], ["C", 0.3333, 0.5, 0.2273], ["C", 0.5, 0.8333, 0.2273], ["C", 0.5, 0.3333, 0.2273], ["C", 0.6667, 0.6667, 0.2273], ["C", 0.8333, 0.0, 0.2273], ["C", 0.6667, 0.1667, 0.2273], ["C", 0.8333, 0.5, 0.2273], ["C", 0.0, 0.8333, 0.2273], ["C", 0.0, 0.3333, 0.2273], ["H", 0.1667, 0.6667, 0.25], ["H", 0.3333, 0.0, 0.25], ["H", 0.1667, 0.1667, 0.25], ["H", 0.3333, 0.5, 0.25], ["H", 0.5, 0.8333, 0.25], ["H", 0.5, 0.3333, 0.25], ["H", 0.6667, 0.6667, 0.25], ["H", 0.8333, 0.0, 0.25], ["H", 0.6667, 0.1667, 0.25], ["H", 0.8333, 0.5, 0.25], ["H", 0.0, 0.8333, 0.25], ["H", 0.0, 0.3333, 0.25], ["Sr", 0.5523, 0.1175, 0.7452], ["Al", 0.3372, 0.0608, 0.8899], ["O", 0.8477, 0.0654, 0.7637], ["O", 0.1631, 0.4934, 0.78], ["O", 0.508, 0.5413, 0.6175], ["O", 0.8349, 0.8238, 0.8735], ["Sr", 0.6598, 0.8957, 0.7936], ["O", 0.6859, 0.8163, 0.9658], ["O", 0.8326, 0.5434, 0.8164], ["O", 0.3473, 0.1543, 0.7742], ["O", 0.5344, 0.4507, 0.7961], ["O", 0.3474, 0.0593, 0.8258], ["Al", 0.2067, 0.0754, 0.8414], ["Al", 0.6683, 0.6398, 0.9445], ["Sr", 0.793, 0.4705, 0.8734], ["O", 0.0503, 0.9754, 0.8215], ["O", 0.2004, 0.772, 0.9229], ["O", 0.7787, 0.973, 0.9149], ["Al", 0.5137, 0.7031, 0.6311], ["Al", 0.7698, 0.3652, 0.8048], ["O", 0.3056, 0.2693, 0.8314], ["Al", 0.6641, 0.1761, 0.6273], ["O", 0.6699, 0.3338, 0.6157], ["Al", 0.4365, 0.374, 0.8594], ["O", 0.8963, 0.0158, 0.7029], ["O", 0.1529, 0.0708, 0.7288], ["Al", 0.8204, 0.9871, 0.9505], ["Al", 0.8774, 0.8924, 0.8387], ["Al", 0.0026, 0.8176, 0.6364], ["O", 0.7718, 0.1922, 0.7167], ["Sr", 0.5503, 0.7311, 0.7125], ["O", 0.5944, 0.2692, 0.8213], ["Al", 0.7656, 0.2844, 0.6868], ["O", 0.4959, 0.4983, 0.6861], ["O", 0.2888, 0.795, 0.768], ["O", 0.3241, 0.3808, 0.7526], ["O", 0.8672, 0.2923, 0.8216], ["O", 0.4581, 0.2536, 0.7212], ["O", 0.0111, 0.5358, 0.9636], ["Al", 0.2049, 0.4478, 0.747], ["O", 0.8207, 0.6528, 0.968], ["O", 0.1555, 0.8364, 0.618], ["O", 0.6501, 0.149, 0.6633], ["O", 0.4611, 0.2317, 0.8743], ["Al", 0.5199, 0.129, 0.8485], ["O", 0.2727, 0.5943, 0.7234], ["O", 0.1416, 0.1829, 0.6689], ["O", 0.3159, 0.6809, 0.9661], ["O", 0.5458, 0.7841, 0.664], ["O", 0.0037, 0.5075, 0.6166], ["Al", 0.311, 0.6684, 0.7892], ["Al", 0.7668, 0.141, 0.8432], ["O", 0.5181, 0.7737, 0.8745], ["Al", 0.4311, 0.248, 0.8059], ["O", 0.42, 0.8943, 0.7134], ["O", 0.1692, 0.0251, 0.8771], ["Al", 0.836, 0.5, 0.9434], ["Al", 0.1818, 0.6133, 0.9392], ["Sr", 0.3926, 0.9015, 0.6605], ["O", 0.0914, 0.7328, 0.7238], ["O", 0.9416, 0.3863, 0.6724], ["Sr", 0.7976, 0.0077, 0.6553], ["Al", 0.0677, 0.7449, 0.6877], ["O", 0.8181, 0.1683, 0.6159], ["Al", 0.1721, 0.1723, 0.633], ["O", 0.8431, 0.7, 0.616], ["Al", 0.2715, 0.7592, 0.7308], ["O", 0.5792, 0.6736, 0.9158], ["Al", 0.311, 0.2131, 0.7421], ["Al", 0.4976, 0.5225, 0.7663], ["O", 0.6925, 0.3513, 0.9642], ["Al", 0.4125, 0.6094, 0.896], ["Sr", 0.9158, 0.4636, 0.7378], ["O", 0.672, 0.8411, 0.6147], ["O", 0.694, 0.1971, 0.8701], ["Sr", 0.6823, 0.1669, 0.9226], ["O", 0.9798, 0.993, 0.9635], ["O", 0.0147, 0.9987, 0.6195], ["O", 0.6071, 0.5144, 0.8519], ["O", 0.6203, 0.5645, 0.7387], ["O", 0.3545, 0.729, 0.8236], ["O", 0.3224, 0.1715, 0.6181], ["O", 0.1681, 0.8755, 0.9689], ["Al", 0.0106, 0.5426, 0.6519], ["O", 0.7202, 0.417, 0.6973], ["O", 0.3522, 0.6846, 0.6171], ["Sr", 0.6645, 0.5038, 0.6498], ["O", 0.4664, 0.6674, 0.7728], ["O", 0.8633, 0.4077, 0.9161], ["O", 0.0549, 0.3109, 0.7301], ["O", 0.3635, 0.4377, 0.8833], ["O", 0.1604, 0.329, 0.9647], ["O", 0.5144, 0.5043, 0.9643], ["Sr", 0.03, 0.2271, 0.8001], ["Al", 0.6857, 0.5742, 0.8188], ["O", 0.1688, 0.6721, 0.6707], ["O", 0.7792, 0.6016, 0.9202], ["Sr", 0.0103, 0.8507, 0.9156], ["O", 0.164, 0.3197, 0.6179], ["O", 0.9288, 0.6508, 0.6613], ["O", 0.0777, 0.9066, 0.6735], ["O", 0.4095, 0.9642, 0.8728], ["O", 0.8118, 0.1341, 0.965], ["O", 0.2573, 0.5458, 0.916], ["Sr", 0.3069, 0.3301, 0.9295], ["Al", 0.0733, 0.0469, 0.6955], ["O", 0.7423, 0.3272, 0.7693], ["Al", 0.4473, 0.8514, 0.8503], ["Al", 0.3108, 0.9211, 0.9452], ["Al", 0.6905, 0.8202, 0.8922], ["O", 0.8534, 0.0437, 0.8368], ["O", 0.5118, 0.0175, 0.6151], ["Sr", 0.2179, 0.4402, 0.6784], ["Sr", 0.1416, 0.905, 0.7795], ["Al", 0.5716, 0.433, 0.7113], ["O", 0.5853, 0.0076, 0.8312], ["Al", 0.894, 0.1371, 0.7297], ["O", 0.3409, 0.0765, 0.9263], ["O", 0.7548, 0.7609, 0.8144], ["O", 0.4785, 0.993, 0.9643]]}, "structure_after_r2scan": {"lattice_angstrom": [[9.228, 5.328, 0.0], [-9.228, 5.328, 0.0], [0.0, 0.0, 47.081]], "sites_fractional": [["Si", 0.0032, 0.5014, 0.5823], ["Si", 0.1678, 0.8333, 0.5826], ["Si", 0.0029, 0.9994, 0.5821], ["Si", 0.1678, 0.333, 0.5832], ["Si", 0.3363, 0.6692, 0.5826], ["Si", 0.3349, 0.1674, 0.5829], ["Si", 0.5016, 0.5049, 0.5825], ["Si", 0.6707, 0.8377, 0.5801], ["Si", 0.4989, 0.9986, 0.5806], ["Si", 0.6687, 0.3357, 0.581], ["Si", 0.8358, 0.6725, 0.5819], ["Si", 0.8352, 0.1684, 0.5809], ["C", 0.1697, 0.6684, 0.5692], ["C", 0.3332, 0.0006, 0.569], ["C", 0.168, 0.167, 0.5689], ["C", 0.3332, 0.5005, 0.5694], ["C", 0.5015, 0.8343, 0.5678], ["C", 0.5011, 0.3363, 0.5697], ["C", 0.6684, 0.6685, 0.5682], ["C", 0.8384, 0.0029, 0.5686], ["C", 0.6673, 0.1679, 0.5678], ["C", 0.8356, 0.5035, 0.5693], ["C", 0.0026, 0.835, 0.5684], ["C", 0.0026, 0.3346, 0.569], ["Si", 0.1675, 0.667, 0.529], ["Si", 0.3327, 0.9999, 0.5288], ["Si", 0.1667, 0.1665, 0.5289], ["Si", 0.3329, 0.4998, 0.5291], ["Si", 0.4997, 0.8331, 0.5283], ["Si", 0.4998, 0.3339, 0.529], ["Si", 0.6668, 0.6665, 0.5284], ["Si", 0.8347, 0.0006, 0.5284], ["Si", 0.6667, 0.1668, 0.5282], ["Si", 0.8337, 0.5008, 0.5289], ["Si", 0.0006, 0.8338, 0.5286], ["Si", 0.0008, 0.3336, 0.5288], ["C", 0.1667, 0.5, 0.5153], ["C", 0.3333, 0.8333, 0.5153], ["C", 0.1667, 1.0, 0.5153], ["C", 0.3333, 0.3333, 0.5153], ["C", 0.5, 0.6667, 0.5153], ["C", 0.5, 0.1667, 0.5153], ["C", 0.6667, 0.5, 0.5153], ["C", 0.8333, 0.8333, 0.5153], ["C", 0.6667, 1.0, 0.5153], ["C", 0.8333, 0.3333, 0.5153], ["C", 0.0, 0.6667, 0.5153], ["C", 0.0, 0.1667, 0.5153], ["Si", 0.1667, 0.5, 0.4751], ["Si", 0.3333, 0.8333, 0.4751], ["Si", 0.1667, 1.0, 0.4751], ["Si", 0.3333, 0.3333, 0.4751], ["Si", 0.5, 0.6667, 0.4751], ["Si", 0.5, 0.1667, 0.4751], ["Si", 0.6667, 0.5, 0.4751], ["Si", 0.8333, 0.8333, 0.4751], ["Si", 0.6667, 1.0, 0.4751], ["Si", 0.8333, 0.3333, 0.4751], ["Si", 0.0, 0.6667, 0.4751], ["Si", 0.0, 0.1667, 0.4751], ["C", 0.1667, 0.6667, 0.4617], ["C", 0.3333, 0.0, 0.4617], ["C", 0.1667, 0.1667, 0.4617], ["C", 0.3333, 0.5, 0.4617], ["C", 0.5, 0.8333, 0.4617], ["C", 0.5, 0.3333, 0.4617], ["C", 0.6667, 0.6667, 0.4617], ["C", 0.8333, 0.0, 0.4617], ["C", 0.6667, 0.1667, 0.4617], ["C", 0.8333, 0.5, 0.4617], ["C", 0.0, 0.8333, 0.4617], ["C", 0.0, 0.3333, 0.4617], ["Si", 0.1667, 0.6667, 0.4216], ["Si", 0.3333, 0.0, 0.4216], ["Si", 0.1667, 0.1667, 0.4216], ["Si", 0.3333, 0.5, 0.4216], ["Si", 0.5, 0.8333, 0.4216], ["Si", 0.5, 0.3333, 0.4216], ["Si", 0.6667, 0.6667, 0.4216], ["Si", 0.8333, 0.0, 0.4216], ["Si", 0.6667, 0.1667, 0.4216], ["Si", 0.8333, 0.5, 0.4216], ["Si", 0.0, 0.8333, 0.4216], ["Si", 0.0, 0.3333, 0.4216], ["C", 1.0, 0.5, 0.4084], ["C", 0.1667, 0.8333, 0.4084], ["C", 0.0, 0.0, 0.4084], ["C", 0.1667, 0.3333, 0.4084], ["C", 0.3333, 0.6667, 0.4084], ["C", 0.3333, 0.1667, 0.4084], ["C", 0.5, 0.5, 0.4084], ["C", 0.6667, 0.8333, 0.4084], ["C", 0.5, 1.0, 0.4084], ["C", 0.6667, 0.3333, 0.4084], ["C", 0.8333, 0.6667, 0.4084], ["C", 0.8333, 0.1667, 0.4084], ["Si", 1.0, 0.5, 0.3681], ["Si", 0.1667, 0.8333, 0.3681], ["Si", 0.0, 0.0, 0.3681], ["Si", 0.1667, 0.3333, 0.3681], ["Si", 0.3333, 0.6667, 0.3681], ["Si", 0.3333, 0.1667, 0.3681], ["Si", 0.5, 0.5, 0.3681], ["Si", 0.6667, 0.8333, 0.3681], ["Si", 0.5, 1.0, 0.3681], ["Si", 0.6667, 0.3333, 0.3681], ["Si", 0.8333, 0.6667, 0.3681], ["Si", 0.8333, 0.1667, 0.3681], ["C", 0.1667, 0.6667, 0.3547], ["C", 0.3333, 0.0, 0.3547], ["C", 0.1667, 0.1667, 0.3547], ["C", 0.3333, 0.5, 0.3547], ["C", 0.5, 0.8333, 0.3547], ["C", 0.5, 0.3333, 0.3547], ["C", 0.6667, 0.6667, 0.3547], ["C", 0.8333, 0.0, 0.3547], ["C", 0.6667, 0.1667, 0.3547], ["C", 0.8333, 0.5, 0.3547], ["C", 0.0, 0.8333, 0.3547], ["C", 0.0, 0.3333, 0.3547], ["H", 0.1667, 0.6667, 0.332], ["H", 0.3333, 0.0, 0.332], ["H", 0.1667, 0.1667, 0.332], ["H", 0.3333, 0.5, 0.332], ["H", 0.5, 0.8333, 0.332], ["H", 0.5, 0.3333, 0.332], ["H", 0.6667, 0.6667, 0.332], ["H", 0.8333, 0.0, 0.332], ["H", 0.6667, 0.1667, 0.332], ["H", 0.8333, 0.5, 0.332], ["H", 0.0, 0.8333, 0.332], ["H", 0.0, 0.3333, 0.332], ["Si", 0.9992, 0.5009, 0.9997], ["Si", 0.1611, 0.8332, 0.0012], ["Si", 0.9964, 0.9974, 0.9985], ["Si", 0.1654, 0.3434, 0.9978], ["Si", 0.3332, 0.6705, 0.0005], ["Si", 0.3337, 0.1653, 0.007], ["Si", 0.5013, 0.4984, 0.9989], ["Si", 0.6633, 0.829, 0.0013], ["Si", 0.4987, 0.9951, 1.0], ["Si", 0.6716, 0.331, 0.9989], ["Si", 0.8299, 0.6684, 0.0001], ["Si", 0.8297, 0.1601, 0.9992], ["C", 0.1643, 0.6664, 0.0138], ["C", 0.3323, 0.9985, 0.0143], ["C", 0.1657, 0.1696, 0.0105], ["C", 0.3349, 0.5016, 0.0123], ["C", 0.499, 0.832, 0.0144], ["C", 0.5024, 0.3316, 0.0127], ["C", 0.6632, 0.663, 0.0141], ["C", 0.8336, 0.9981, 0.0139], ["C", 0.6652, 0.1636, 0.0128], ["C", 0.833, 0.501, 0.0128], ["C", 0.9968, 0.8343, 0.0135], ["C", 0.9962, 0.3317, 0.0126], ["Si", 0.1656, 0.666, 0.0535], ["Si", 0.3337, 0.9995, 0.0544], ["Si", 0.1656, 0.1671, 0.0534], ["Si", 0.334, 0.5011, 0.0528], ["Si", 0.5001, 0.8329, 0.0537], ["Si", 0.5014, 0.3335, 0.0538], ["Si", 0.6656, 0.666, 0.0535], ["Si", 0.8333, 0.9993, 0.0534], ["Si", 0.6669, 0.1659, 0.053], ["Si", 0.8337, 0.5001, 0.053], ["Si", 0.9983, 0.833, 0.0534], ["Si", 0.9991, 0.3332, 0.0528], ["C", 0.1667, 0.5, 0.0667], ["C", 0.3333, 0.8333, 0.0667], ["C", 0.1667, 1.0, 0.0667], ["C", 0.3333, 0.3333, 0.0667], ["C", 0.5, 0.6667, 0.0667], ["C", 0.5, 0.1667, 0.0667], ["C", 0.6667, 0.5, 0.0667], ["C", 0.8333, 0.8333, 0.0667], ["C", 0.6667, 1.0, 0.0667], ["C", 0.8333, 0.3333, 0.0667], ["C", 0.0, 0.6667, 0.0667], ["C", 0.0, 0.1667, 0.0667], ["Si", 0.1667, 0.5, 0.107], ["Si", 0.3333, 0.8333, 0.107], ["Si", 0.1667, 1.0, 0.107], ["Si", 0.3333, 0.3333, 0.107], ["Si", 0.5, 0.6667, 0.107], ["Si", 0.5, 0.1667, 0.107], ["Si", 0.6667, 0.5, 0.107], ["Si", 0.8333, 0.8333, 0.107], ["Si", 0.6667, 1.0, 0.107], ["Si", 0.8333, 0.3333, 0.107], ["Si", 0.0, 0.6667, 0.107], ["Si", 0.0, 0.1667, 0.107], ["C", 0.1667, 0.6667, 0.1204], ["C", 0.3333, 0.0, 0.1204], ["C", 0.1667, 0.1667, 0.1204], ["C", 0.3333, 0.5, 0.1204], ["C", 0.5, 0.8333, 0.1204], ["C", 0.5, 0.3333, 0.1204], ["C", 0.6667, 0.6667, 0.1204], ["C", 0.8333, 0.0, 0.1204], ["C", 0.6667, 0.1667, 0.1204], ["C", 0.8333, 0.5, 0.1204], ["C", 0.0, 0.8333, 0.1204], ["C", 0.0, 0.3333, 0.1204], ["Si", 0.1667, 0.6667, 0.1604], ["Si", 0.3333, 0.0, 0.1604], ["Si", 0.1667, 0.1667, 0.1604], ["Si", 0.3333, 0.5, 0.1604], ["Si", 0.5, 0.8333, 0.1604], ["Si", 0.5, 0.3333, 0.1604], ["Si", 0.6667, 0.6667, 0.1604], ["Si", 0.8333, 0.0, 0.1604], ["Si", 0.6667, 0.1667, 0.1604], ["Si", 0.8333, 0.5, 0.1604], ["Si", 0.0, 0.8333, 0.1604], ["Si", 0.0, 0.3333, 0.1604], ["C", 1.0, 0.5, 0.1737], ["C", 0.1667, 0.8333, 0.1737], ["C", 0.0, 0.0, 0.1737], ["C", 0.1667, 0.3333, 0.1737], ["C", 0.3333, 0.6667, 0.1737], ["C", 0.3333, 0.1667, 0.1737], ["C", 0.5, 0.5, 0.1737], ["C", 0.6667, 0.8333, 0.1737], ["C", 0.5, 1.0, 0.1737], ["C", 0.6667, 0.3333, 0.1737], ["C", 0.8333, 0.6667, 0.1737], ["C", 0.8333, 0.1667, 0.1737], ["Si", 1.0, 0.5, 0.2139], ["Si", 0.1667, 0.8333, 0.2139], ["Si", 0.0, 0.0, 0.2139], ["Si", 0.1667, 0.3333, 0.2139], ["Si", 0.3333, 0.6667, 0.2139], ["Si", 0.3333, 0.1667, 0.2139], ["Si", 0.5, 0.5, 0.2139], ["Si", 0.6667, 0.8333, 0.2139], ["Si", 0.5, 1.0, 0.2139], ["Si", 0.6667, 0.3333, 0.2139], ["Si", 0.8333, 0.6667, 0.2139], ["Si", 0.8333, 0.1667, 0.2139], ["C", 0.1667, 0.6667, 0.2273], ["C", 0.3333, 0.0, 0.2273], ["C", 0.1667, 0.1667, 0.2273], ["C", 0.3333, 0.5, 0.2273], ["C", 0.5, 0.8333, 0.2273], ["C", 0.5, 0.3333, 0.2273], ["C", 0.6667, 0.6667, 0.2273], ["C", 0.8333, 0.0, 0.2273], ["C", 0.6667, 0.1667, 0.2273], ["C", 0.8333, 0.5, 0.2273], ["C", 0.0, 0.8333, 0.2273], ["C", 0.0, 0.3333, 0.2273], ["H", 0.1667, 0.6667, 0.25], ["H", 0.3333, 0.0, 0.25], ["H", 0.1667, 0.1667, 0.25], ["H", 0.3333, 0.5, 0.25], ["H", 0.5, 0.8333, 0.25], ["H", 0.5, 0.3333, 0.25], ["H", 0.6667, 0.6667, 0.25], ["H", 0.8333, 0.0, 0.25], ["H", 0.6667, 0.1667, 0.25], ["H", 0.8333, 0.5, 0.25], ["H", 0.0, 0.8333, 0.25], ["H", 0.0, 0.3333, 0.25], ["Sr", 0.5702, 0.0647, 0.7458], ["Al", 0.3245, 0.9918, 0.8893], ["O", 0.7544, 0.9604, 0.7545], ["O", 0.1693, 0.4246, 0.7836], ["O", 0.511, 0.5302, 0.6176], ["O", 0.8399, 0.7857, 0.8757], ["Sr", 0.6419, 0.8231, 0.7956], ["O", 0.6696, 0.8305, 0.9672], ["O", 0.8272, 0.4835, 0.816], ["O", 0.3472, 0.1076, 0.7739], ["O", 0.5318, 0.3994, 0.7962], ["O", 0.332, 0.0037, 0.8248], ["Al", 0.2009, 0.0309, 0.8426], ["Al", 0.6719, 0.5663, 0.9428], ["Sr", 0.8035, 0.3981, 0.8717], ["O", 0.0452, 0.9284, 0.8226], ["O", 0.179, 0.6998, 0.9248], ["O", 0.7768, 0.9489, 0.9149], ["Al", 0.5203, 0.6923, 0.6307], ["Al", 0.7665, 0.3055, 0.8057], ["O", 0.3103, 0.224, 0.8337], ["Al", 0.6604, 0.1628, 0.6273], ["O", 0.6674, 0.3222, 0.6162], ["Al", 0.4403, 0.3149, 0.8627], ["O", 0.8977, 0.9778, 0.701], ["O", 0.1694, 0.0373, 0.7248], ["Al", 0.8156, 0.9759, 0.9509], ["Al", 0.8738, 0.8399, 0.8401], ["Al", 0.0058, 0.7895, 0.6373], ["O", 0.7858, 0.1684, 0.7144], ["Sr", 0.5982, 0.7293, 0.7161], ["O", 0.5855, 0.2047, 0.8196], ["Al", 0.7759, 0.2635, 0.6856], ["O", 0.5038, 0.4647, 0.6881], ["O", 0.2672, 0.7183, 0.7696], ["O", 0.3339, 0.3364, 0.7489], ["O", 0.8595, 0.2406, 0.8266], ["O", 0.4834, 0.217, 0.7227], ["O", 0.0032, 0.5033, 0.9641], ["Al", 0.1933, 0.3779, 0.7491], ["O", 0.8222, 0.6752, 0.9657], ["O", 0.1579, 0.8291, 0.6173], ["O", 0.652, 0.1276, 0.6631], ["O", 0.4525, 0.1618, 0.8738], ["Al", 0.5032, 0.0619, 0.847], ["O", 0.2176, 0.513, 0.7248], ["O", 0.1444, 0.1651, 0.6684], ["O", 0.3199, 0.684, 0.9661], ["O", 0.5491, 0.7482, 0.6655], ["O", 0.008, 0.501, 0.6162], ["Al", 0.3068, 0.6026, 0.7901], ["Al", 0.7526, 0.077, 0.8445], ["O", 0.522, 0.7221, 0.8767], ["Al", 0.4251, 0.1987, 0.8061], ["O", 0.4212, 0.8286, 0.7163], ["O", 0.1631, 0.9824, 0.8787], ["Al", 0.8442, 0.424, 0.9411], ["Al", 0.1831, 0.5514, 0.9424], ["Sr", 0.4053, 0.8764, 0.6625], ["O", 0.0944, 0.6979, 0.7237], ["O", 0.9504, 0.3572, 0.6707], ["Sr", 0.8156, 0.0045, 0.6533], ["Al", 0.0732, 0.7189, 0.688], ["O", 0.8167, 0.1616, 0.6155], ["Al", 0.1715, 0.163, 0.632], ["O", 0.8448, 0.6931, 0.6168], ["Al", 0.2612, 0.6969, 0.7319], ["O", 0.605, 0.6368, 0.917], ["Al", 0.3242, 0.1677, 0.7407], ["Al", 0.4996, 0.4727, 0.7656], ["O", 0.6906, 0.3348, 0.9645], ["Al", 0.432, 0.558, 0.8993], ["Sr", 0.9235, 0.4276, 0.7383], ["O", 0.6711, 0.8378, 0.6147], ["O", 0.6726, 0.1254, 0.8708], ["Sr", 0.6382, 0.0996, 0.9224], ["O", 0.9862, 0.0006, 0.9631], ["O", 0.0138, 0.9986, 0.6184], ["O", 0.6112, 0.4491, 0.8536], ["O", 0.6352, 0.5267, 0.7403], ["O", 0.3603, 0.6649, 0.8242], ["O", 0.3242, 0.1676, 0.6176], ["O", 0.1662, 0.8505, 0.9675], ["Al", 0.0199, 0.5174, 0.6519], ["O", 0.7367, 0.3975, 0.6968], ["O", 0.3593, 0.6791, 0.6174], ["Sr", 0.669, 0.4919, 0.6505], ["O", 0.4603, 0.612, 0.7713], ["O", 0.8645, 0.3235, 0.9155], ["O", 0.031, 0.2196, 0.7436], ["O", 0.3784, 0.3794, 0.8893], ["O", 0.1649, 0.3714, 0.964], ["O", 0.5164, 0.4826, 0.9649], ["Sr", 0.9988, 0.1739, 0.7971], ["Al", 0.6825, 0.5154, 0.8202], ["O", 0.1775, 0.6496, 0.6706], ["O", 0.7886, 0.5294, 0.9214], ["Sr", 0.0077, 0.7889, 0.9214], ["O", 0.1673, 0.3153, 0.618], ["O", 0.9358, 0.6244, 0.661], ["O", 0.0803, 0.8795, 0.6725], ["O", 0.3843, 0.891, 0.8699], ["O", 0.8179, 0.133, 0.9648], ["O", 0.2701, 0.5063, 0.9164], ["Sr", 0.1958, 0.2523, 0.9245], ["Al", 0.0799, 0.0221, 0.6937], ["O", 0.7713, 0.2636, 0.771], ["Al", 0.4422, 0.7866, 0.8513], ["Al", 0.3064, 0.8476, 0.9473], ["Al", 0.7006, 0.7893, 0.8941], ["O", 0.8376, 0.9822, 0.8354], ["O", 0.5066, 0.0072, 0.6153], ["Sr", 0.2635, 0.4399, 0.6762], ["Sr", 0.1582, 0.8583, 0.7838], ["Al", 0.5839, 0.3988, 0.7122], ["O", 0.5729, 0.945, 0.8311], ["Al", 0.8726, 0.0784, 0.7288], ["O", 0.3508, 0.9959, 0.9244], ["O", 0.7522, 0.7017, 0.8169], ["O", 0.4775, 0.9723, 0.9663]]}, "definitions": "The barrier for holes is the channel's valence edge less the insulator's, and that for electrons is the insulator's conduction edge less the channel's. By our own rule, the glass's valence edge passes over one filled level for every 20 anions, which in oxides usually puts it 0.2 to 0.7 eV under the highest, and with nitrogen can put it further. Its conduction edge passes over up to as many empty levels that are spread over fewer than ten atoms.", "run_times": ["r²SCAN and HSE06 on the channel's crystal (8 atoms): 8 s on 16 vCPUs (Intel Xeon).", "melt, quench and vibrations of the glass with PET-MAD, 6 runs (115 atoms): 1,090 to 1,220 s each on 4 vCPUs (Intel Xeon).", "r²SCAN relaxation of the glass in the DFT code, 6 runs (115 atoms): 148 to 572 s each on 16 vCPUs (Intel Xeon).", "levels of the glass in the DFT code, once with HSE06 and twice with dielectric-dependent PBE0, 6 runs (115 atoms): 304 to 1,011 s each on 16 vCPUs (Intel Xeon).", "melt and quench of the insulator on the channel with PET-MAD, 10 runs (288 atoms): 1,109 to 3,029 s each on 16 vCPUs (AMD EPYC, Intel Xeon).", "r²SCAN relaxation of the stack in the DFT code, 10 runs (384 atoms): 246 to 637 s each on 16 vCPUs (Intel Xeon)."]}